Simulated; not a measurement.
{"formula": "Mg2NiSi", "space_group": "P6_3/mmc", "property": "relaxed structure and formation energy", "method": {"name": "r²SCAN", "program": "dft", "known_error": "On alloys and other crystals with few anions or none in our tests, it missed measured formation enthalpies by 0.05 eV per atom and volumes by 1.5% on average. Its competing phases and elements may have used any of our builds. Put on one zero, their energies agreed within 0.13 meV per atom in nine of ten, but about one magnetic run in fifty ended in another state."}, "notes": ["A learned potential took the relaxation's first steps, and DFT finished it. No distortion of lower symmetry was looked for, except any that an order of spins or orbitals brings, so the crystal may be unstable against one.", "The hull is built from a list of measured and predicted phases of these elements, in the same method. Most of those were relaxed by a learned potential and then loosely by DFT, which in a few left the potential's cell as it was.", "In our tests the cohesive energies of 22 transition metals missed by 0.4 eV per atom on average, and a compound carries its elements' errors in proportion.", "The states at the Fermi level are averaged over about 0.1 eV.", "The formation energy is relative to hcp Mg, ferromagnetic fcc Ni and diamond Si.", "Our list of phases has no other structure of this formula, so none was compared."], "structure": {"cell": {"a": 4.088, "c": 8.63}, "sites": [["Mg", "4f", "1/3", "2/3", 0.5887], ["Ni", "2c", "1/3", "2/3", 0.25], ["Si", "2b", 0, 0, 0.25]], "relaxed_in": "r²SCAN", "before_relaxation": {"source": "a calculated one from the Alexandria database", "space_group": "P6_3/mmc", "cell": {"a": 4.125, "c": 8.673}, "sites": [["Mg", "4f", "1/3", "2/3", 0.5879], ["Ni", "2c", "1/3", "2/3", 0.25], ["Si", "2b", 0, 0, 0.25]]}}, "values": {"formation_energy_eV_per_atom": -0.278, "energy_above_hull_meV_per_atom": 65, "cohesive_energy_eV_per_atom": 3.46, "band_gap_eV": 0.0, "states_at_fermi_level_per_eV_per_atom": 0.36, "unenhanced_sommerfeld_coefficient_mJ_per_K2_per_mol_of_atoms": 0.84, "density_g_per_cm3": 3.6, "volume_Å3_per_atom": 15.62, "magnetic_order": "none", "dimensions_of_bonding": 3, "is_polar": false, "nearest_neighbours_Å": {"Ni–Si": 2.36, "Mg–Ni": 2.74}, "neighbours": {"Mg": "4 Ni (3 at 2.74 and 1 at 2.92 Å), 3 Si at 2.74 Å and 4 Mg (1 at 2.78 and 3 at 2.81 Å)", "Ni": "3 Si at 2.36 Å and 8 Mg (6 at 2.74 and 2 at 2.92 Å)", "Si": "3 Ni at 2.36 Å and 6 Mg at 2.74 Å"}, "lowest_mixture_of_other_formulas": [{"formula": "Mg3Ni2Si2", "space_group": "Pbcm", "share_of_atoms": 0.438, "formation_energy_eV_per_atom": -0.386, "structure_is_from": "Alexandria"}, {"formula": "Mg3Ni2Si", "space_group": "Fd-3m", "share_of_atoms": 0.375, "formation_energy_eV_per_atom": -0.362, "structure_is_by_analogy": true}, {"formula": "Mg2Si", "space_group": "Fm-3m", "share_of_atoms": 0.188, "formation_energy_eV_per_atom": -0.204, "structure_is_from": "the Materials Project"}], "energy_above_that_mixture_meV_per_atom": 65}, "notes_on_the_results": {"notes": ["The relaxed crystal is itself among the listed phases, one built by analogy with a form of Mg₂PtSi.", "No lower state came from starting with parallel or opposed spins."]}, "run_times": {"relaxation_and_ground_state": ["The learned potential PET-OMat, first guess at the structure, which DFT may not use (8 atoms): 10 s on 4 vCPUs (AMD EPYC).", "r²SCAN single point, 8 runs (8 atoms): from 6 s (400 k-points, light settings) to 13 s (324 k-points, spin-polarised, light settings) on 4 vCPUs (AMD EPYC), summing to 77 s.", "r²SCAN single point, 3 runs (16 atoms, spin-polarised, light settings): from 7 s to 12 s (both of those: 200 k-points) on 16 vCPUs (AMD EPYC), summing to 27 s.", "r²SCAN relaxation (8 atoms, 405 k-points, 6 steps): 14 s on 4 vCPUs (AMD EPYC).", "r²SCAN relaxation (8 atoms, 864 k-points, 5 steps): 8 s on 16 vCPUs (AMD EPYC).", "r²SCAN single point with band energies (8 atoms, 500 k-points, bands at 158 k-points): 9 s on 4 vCPUs (AMD EPYC).", "Together these used 17 vCPU-minutes."]}}